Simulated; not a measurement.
{"material": "amorphous Sn₅₈In₂₄Ga₁₈ oxide", "nominal_atomic_percent": {"Ga": 6.45, "In": 8.6, "O": 64.16, "Sn": 20.79}, "how_its_cells_were_made": "The learned potential PET-MAD-S 1.6 cooled 6 melts of about 101 atoms (starting temperature 3400 to 4200 K) at 74 to 93 K/ps, with its pressure corrected to DFT's, to 45% of their starting temperature, and then to 300 K in a few ps. VASP, in r²SCAN+rVV10 without spin, then relaxed each glass's atoms and volume at 0 K. Springs kept the hot anions from pairing. So fast a quench leaves more disorder than a real glass has, and the composition may really crystallise or unmix.", "cells": 6, "density": {"method": "The volume that VASP's r²SCAN+rVV10 gave after the learned potential's quench.", "known_error": "It was 4% from the measured density (root mean square) in 45 oxide glasses and dense films.", "g_per_cm3": 6.4}, "thermal_conductivity": {"method": "Calculated by the harmonic theory of Allen and Feldman, in r²SCAN+rVV10 without spin, by our plane-wave PAW DFT code. That relaxed each cell's atoms again at its volume, to 0.003 eV/Å, and found its force constants by perturbation theory, at 500 eV and Γ. They were interpolated to 4×4×4 wavevectors, with the long-ranged forces of the Born charges. A mode's diffusivity sums its couplings to the others by the heat flux, and we gave that sum's delta function a Gaussian's standard deviation of 1 to 1.1 meV, which is four spacings of the lower half of the modes. The modes have Bose–Einstein statistics, and the structure is frozen at every temperature. Anharmonicity, the long free paths of sound waves, any electrons' heat and a film's interfaces are left out.", "known_error": "It usually reads low, and it failed its check on films. For about 55 bulk oxide glasses at room temperature, it gave a median 0.8 of the measured value, and 0.65 to 1.1 for eight in ten. About a quarter of those were measured as diffusivities, which we multiplied by our own heat capacities. For 19 oxide and nitride films the median was 0.8 too, but that range was 0.5 to 1.6, and it predicted the changes between one laboratory's films no better than assuming none. In–Zn and In–Ga–Zn oxides read 0.45 to 0.75, and no oxide of Hf or Zr could be checked. Other temperatures are nearly unchecked, and the cold values can be much lower still, as Si₃N₄'s was at 100 K.", "numerical_tests": "In tests on three to fourteen oxide cells each, other k-points, a higher cutoff or HSE06 moved the value at 300 K by under 2%. Twice the atoms moved Al₂O₃'s by 2%, and SiO₂'s by −1 ± 8%. VASP's force constants, with our own sum, agreed within 3% in two cells.", "cautions": ["Some of these results are doubtful; see the notes after them."], "at_300_k_w_per_m_k": 0.794, "its_standard_error_over_the_cells": 0.02, "by_cell_at_300_k_w_per_m_k": {"1": 0.825, "2": 0.822, "3": 0.842, "4": 0.735, "5": 0.814, "6": 0.727}, "thermal_diffusivity_at_300_k_mm2_per_s": 0.323, "by_temperature_w_per_m_k": {"100 K": 0.433, "150 K": 0.576, "200 K": 0.675, "250 K": 0.745, "300 K": 0.794, "400 K": 0.854, "500 K": 0.888, "600 K": 0.907}, "notes_on_the_results": {"cautions": ["In cell 3, some interpolated modes away from Γ are imaginary, and are left out."]}}, "minimum_thermal_conductivity": {"method": "Cahill and Pohl's formula, for comparison, with the speeds of sound from Voigt's averages of VASP's r²SCAN+rVV10 elastic constants. For those a learned potential proposed how the ions follow a strain.", "known_error": "For about 75 oxides and nitrides, the value at 300 K was a median 1.0 times the measured one, and 0.7 to 1.6 for eight in ten. Such cells' Young's moduli average about a fifth under the measured ones, so the speeds are probably a tenth low.", "longitudinal_and_transverse_speeds_km_per_s": [5.1, 2.63], "at_300_k_w_per_m_k": 0.94, "at_high_temperature_w_per_m_k": 1.1}, "thermodynamics": {"method": "Our harmonic sums over the same r²SCAN+rVV10 modes of our DFT code, at constant volume.", "known_error": "They weren't checked against measurements. They leave out anharmonicity, expansion, the glass transition and the configurational entropy.", "heat_capacity_j_per_g_k": {"100 K": 0.163, "150 K": 0.242, "200 K": 0.304, "250 K": 0.35, "300 K": 0.384, "400 K": 0.428, "500 K": 0.452, "600 K": 0.467}, "vibrational_entropy_at_300_k_j_per_k_and_mole_of_atoms": 20.2, "zero_point_energy_mev_per_atom": 67.4}, "vibrations": {"method": "Our sums over the same harmonic r²SCAN+rVV10 modes and Allen–Feldman diffusivities of our DFT code, with the cells pooled. A participation ratio is 1 where all atoms share a mode's energy equally.", "known_error": "They weren't checked against measurements. In four cells of various glasses, VASP's wavenumbers agreed within about 5 cm⁻¹ (root mean square). So small a cell describes the lowest band poorly, and overstates a localised mode's participation ratio.", "columns": ["per cent of the modes", "their mean diffusivity in mm²/s", "per cent of the conductivity at 300 K", "their mean participation ratio at Γ", "per cent of the infrared intensity at Γ, by the Born charges of every cell"], "by_wavenumber_per_cm": {"0 to 50": [1.5, 0.953, 6.0, 0.14, 0.2], "50 to 100": [7.5, 0.511, 15.4, 0.26, 0.8], "100 to 150": [10.4, 0.435, 17.9, 0.32, 1.6], "150 to 200": [9.9, 0.382, 14.6, 0.38, 4.0], "200 to 250": [9.3, 0.319, 11.1, 0.39, 6.7], "250 to 300": [8.2, 0.254, 7.4, 0.38, 8.5], "300 to 350": [6.4, 0.211, 4.5, 0.32, 7.8], "350 to 400": [5.1, 0.192, 3.1, 0.25, 8.1], "400 to 450": [6.0, 0.22, 3.8, 0.25, 11.7], "450 to 500": [6.4, 0.258, 4.4, 0.27, 12.8], "500 to 550": [6.0, 0.258, 3.8, 0.27, 12.9], "550 to 600": [5.6, 0.244, 3.1, 0.25, 7.4], "600 to 650": [5.3, 0.223, 2.4, 0.22, 7.0], "650 to 700": [4.7, 0.183, 1.6, 0.2, 4.5], "700 to 750": [4.0, 0.122, 0.8, 0.12, 3.0], "750 to 800": [2.8, 0.062, 0.2, 0.06, 2.1], "800 to 850": [0.8, 0.021, 0.0, 0.02, 0.7], "850 to 900": [0.2, 0.011, 0.0, 0.01, 0.3], "900 to 950": [0.1, 0.0, 0.0, 0.02, 0.0]}}, "dielectric_response": {"method": "Perturbation theory in r²SCAN+rVV10 by our DFT code, on a shifted 2×2×2 mesh, with the ions' part from the harmonic modes at Γ. One soft mode can dominate that part in a cell, so these are medians over every cell.", "known_error": "These weren't themselves checked against measurements. In 356 oxide cells both constants were a median 2% above those of a method in VASP, whose static constant erred by about 25% against measured oxides. That one was 1.6 to 1.8 times too high for five of nine films with much La or Zr, and only 0.4 to 0.6 of the four highest measured constants, those of Nb₂O₅, SrTa₂O₆, LaLuO₃ and a bismuth borate.", "electronic_dielectric_constant": 4.22, "static_dielectric_constant": 14.1, "mean_born_charges_e": {"Ga": 3.05, "In": 3.37, "O": -2.08, "Sn": 4.04}}, "run_times": ["r²SCAN+rVV10 relaxation, perturbation theory with a field and Allen–Feldman sums in our DFT code, 6 runs (98 to 103 atoms): 626 to 712 s each on 16 vCPUs (AMD EPYC)."]}